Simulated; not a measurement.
{"formula": "Cu2SiO3", "space_group": "Imm2", "property": "lattice thermal conductivity", "of": {"temperature_K": 300}, "method": {"name": "harmonic phonons by finite displacements in r²SCAN", "program": "Our DFT code for the forces and phonopy 4.13 for the interpolation, with our own scripts for the force constants and sums", "known_error": "In our tests of r²SCAN, 11 of 136 crystals with a measured structure had an imaginary mode, and in 7 crystals whose lowest mode was at 20i to 73i cm⁻¹, VASP's lay within 9 cm⁻¹ of it."}, "notes": ["The remaining notes are on the crystal's structure and ground state.", "r²SCAN binds monovalent Cu in oxides too weakly against divalent Cu and the metal, by about 0.1 eV for each Cu atom in our test against measurement. So it makes Cu₂O unstable against CuO and Cu, though the real one is stable.", "r²SCAN puts Cu's and Ag's filled d levels too high, so such a compound's gap is typically 0.8 to 1.5 eV too narrow, and can close."], "caution": "Some of these results are doubtful; see the notes after them.", "values": {"conductivity_W_per_m_K": null}, "structure": {"cell": {"a": 2.834, "b": 10.689, "c": 4.382}, "sites": [["Cu", "4d", 0, 0.278, 0], ["Si", "2a", 0, 0, 0.0418], ["O", "2b", 0, 0.5, 0.341], ["O", "4d", 0, 0.1264, 0.2458]], "relaxed_in": "r²SCAN", "starting_structure": "a guess, made by putting other elements into a known structure and scaling its cell"}, "ground_state": {"method": "r²SCAN", "program": "our DFT code", "energy_above_hull_meV_per_atom": 231, "magnetic_order": "none"}, "notes_on_the_results": {"notes": ["No conductivity was calculated, since the Boltzmann equation needs every phonon to be real.", "There are imaginary modes at 8 of the 12 wavevectors that were calculated. The lowest calculated mode is 117i cm⁻¹ at Γ. It has 42% of its kinetic energy on O, 37% on Cu and 21% on Si, and moves the atoms mostly along a. O moves furthest. So the crystal would distort at 0 K, unless zero-point motion prevents it. Heat can make such a structure stable, which harmonic phonons can't show.", "The remaining notes are on the crystal's structure and ground state.", "The crystal's relaxation moved far from the starting structure."]}, "run_times": {"this_property": ["Our DFT code, r²SCAN single point, 13 runs (6 atoms, 768 k-points): 21 to 32 s each on 4 vCPUs (AMD EPYC), summing to 5.7 min.", "Our DFT code, r²SCAN single point, 97 runs: from 12 s (12 atoms, 384 k-points) to 48 s (24 atoms, 192 k-points) on 16 vCPUs (AMD EPYC), summing to 44 min.", "Our DFT code, r²SCAN DFPT permittivity and Born charges with their ground state (6 atoms, 432 k-points, further k-points of its own for the field's response): 18 s on 16 vCPUs (AMD EPYC).", "phonopy, phonon spectrum and thermal properties from given force constants (6 atoms): 3 s on 4 vCPUs (AMD EPYC).", "phonopy, phonon density of states from given force constants (6 atoms): 2 s on 4 vCPUs (AMD EPYC).", "Together these used 12 vCPU-hours."]}}